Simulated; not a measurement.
{"formula": "Yb2Cu2O5", "space_group": "Pna2_1", "property": "relaxed structure and formation energy", "method": {"name": "r²SCAN", "program": "our DFT code", "known_error": "On oxides and halides in our tests, it missed measured formation enthalpies by 0.07 eV per atom and volumes by 1% on average. Its competing phases and elements may have used any of our builds. Put on one zero, their energies agreed within 0.13 meV per atom in nine of ten, but about one magnetic run in fifty ended in another state."}, "notes": ["The values with spin–orbit coupling rest on a further run, with no atom moved and the spins started along c. All the others leave it out. In our tests on six compounds, our DFT code and VASP differed by 0.01 eV per atom on average in the coupling's effect on the formation energy.", "The hull is built from a list of measured and predicted phases of these elements, in the same method. Most of those were relaxed by a learned potential and then loosely by DFT, which in a few left the potential's cell as it was.", "In our tests the cohesive energies of 22 transition metals missed by 0.4 eV per atom on average, and a compound carries its elements' errors in proportion.", "A label such as Yb1 counts that element's sites, in the structure's order.", "The formation energy is relative to fcc Yb, fcc Cu and O₂ molecules.", "r²SCAN binds trivalent Yb too weakly, by about 0.6 eV for each Yb atom beyond its usual error, and divalent YbCl₂ by 0.4, in our tests against measurement. It also puts Yb's filled 4f levels too high, which narrows the gap of a compound of divalent Yb or closes it. r²SCAN binds monovalent Cu in oxides too weakly against divalent Cu and the metal, by about 0.1 eV for each Cu atom in our test against measurement. So it makes Cu₂O unstable against CuO and Cu, though the real one is stable.", "Beside the open 4f shell of trivalent Ce, Eu or Yb, the gap in r²SCAN usually opens at the 4f levels, and was 4 to 8 times too narrow in our tests on five oxides.", "r²SCAN can choose the wrong magnetic order, or give one to a crystal that really has none."], "caution": "Some of these results are doubtful; see the notes after them.", "values": {"formation_energy_eV_per_atom": -2.241, "energy_above_hull_meV_per_atom": 29, "cohesive_energy_eV_per_atom": 5.13, "band_gap_eV": 0.36, "gap_is_direct": false, "least_direct_gap_eV": 0.41, "density_g_per_cm3": 8.11, "volume_Å3_per_atom": 12.59, "magnetic_order": "ferrimagnetic", "kind_of_order_is_decided_in_this_method": true, "net_moment_μB_per_formula_unit": 0.0, "formation_energy_with_spin_orbit_eV_per_atom": -2.266, "band_gap_with_spin_orbit_eV": 0.37, "dimensions_of_bonding": 3, "is_polar": true, "nearest_neighbours_Å": {"Cu–O": 1.92, "Yb–O": 2.19}, "neighbours": {"Yb1 and Yb2": "6 O at 2.19 to 2.28 Å [YbO₆ octahedron, angles 75 to 109°]", "Cu1 and Cu2": "4 O at 1.92 to 1.98 Å [CuO₄, with angles of 87 to 164°]", "O1, O3 and O5": "2 Cu at 1.92 to 1.98 Å (93 to 110° apart) and 2 Yb at 2.25 to 2.28 Å", "O2 and O4": "1 Cu at 1.96 Å and 3 Yb at 2.19 to 2.26 Å"}, "shortest_distances_of_other_pairs_Å": {"Cu–Cu": 2.83, "Yb–Cu": 3.1, "Yb–Yb": 3.44}, "lowest_mixture_of_other_formulas": [{"formula": "Yb2O3", "space_group": "Ia-3", "share_of_atoms": 0.556, "formation_energy_eV_per_atom": -3.469, "structure_is_from": "the Materials Project"}, {"formula": "CuO", "space_group": "C2/c", "share_of_atoms": 0.444, "formation_energy_eV_per_atom": -0.771, "structure_is_from": "the Materials Project"}], "energy_above_that_mixture_meV_per_atom": 29}, "measured": ["Measured at an unlisted temperature: a = 10.729 Å, b = 3.435 Å and c = 12.353 Å (Journal of Solid State Chemistry, 1995; COD 1006087). The relaxed volume is 0.5% smaller. In the measured cell, the relaxed fractional coordinates put every atom within 0.07 Å of its measured place.", "Measured: volume 12.65 Å³/atom (diffraction)."], "structure": {"cell": {"a": 10.724, "b": 3.441, "c": 12.279}, "sites": [["Yb", "4a", 0.0424, 0.2187, 0], ["Yb", "4a", 0.2078, 0.219, 0.3304], ["Cu", "4a", 0.011, 0.3429, 0.717], ["Cu", "4a", 0.2385, 0.1521, 0.6139], ["O", "4a", 0.073, 0.28, 0.5662], ["O", "4a", 0.0768, 0.726, 0.3558], ["O", "4a", 0.1247, 0.3326, 0.1653], ["O", "4a", 0.1734, 0.7203, 0.9751], ["O", "4a", 0.1764, 0.2148, 0.7651]], "relaxed_in": "r²SCAN", "before_relaxation": {"source": "a measured one from the Crystallography Open Database", "space_group": "Pna2_1", "cell": {"a": 10.729, "b": 3.435, "c": 12.353}, "sites": [["Yb", "4a", 0.0416, 0.2231, 0], ["Yb", "4a", 0.2088, 0.2269, 0.3304], ["Cu", "4a", 0.0093, 0.339, 0.7174], ["Cu", "4a", 0.2392, 0.161, 0.6134], ["O", "4a", 0.072, 0.278, 0.5674], ["O", "4a", 0.075, 0.728, 0.3544], ["O", "4a", 0.125, 0.313, 0.1654], ["O", "4a", 0.174, 0.729, 0.9734], ["O", "4a", 0.177, 0.218, 0.7664]]}}, "notes_on_the_results": {"notes": ["DFT reaches this structure both by itself and after a learned potential has taken the relaxation's first steps. No distortion of lower symmetry was looked for, except any that an order of spins or orbitals brings, so the crystal may be unstable against one.", "Through its 6 O, each Yb shares edges with 2 Yb and 2 Cu, and corners with 5 Yb (Yb–O–Yb 115 to 160°) and 5 Cu. Through its 4 O, each Cu shares edges with 2 Yb and 1 Cu, and corners with 5 Yb and 1 Cu (Cu–O–Cu 110°).", "Learned potentials relaxed some other structures of this formula and put them higher, and DFT didn't calculate them. The nearest is in space group Pbam, and is estimated to lie about 125 meV per atom higher.", "The relaxed crystal is itself among the listed phases, one from the Materials Project, and the Materials Project or the COD lists a sample in its space group.", "The band gap is indirect, from a point near k = (0, 0.24, 0) to the zone-boundary point k = (0, 0.5, 0.5). Both edges of the gap belong to the spin of the negative moments. The least direct gap within one spin lies at a point near k = (0, 0.3, 0). Here k is in the reciprocal axes of the conventional cell.", "Spin–orbit coupling changes the gap by at most a third, and on average narrows the direct gaps by under a third of the least one, so the bands are taken not to be inverted by it. Its band edges weren't searched for again with spin–orbit coupling, so its gap with that may be too wide."]}, "run_times": {"relaxation_and_ground_state": ["The learned potential PET-MAD, first guess at the structure, which DFT may not use (36 atoms): 15 s on 4 vCPUs (AMD EPYC).", "Our DFT code, r²SCAN single point, 82 runs (spin-polarised): from 14 s (36 atoms, 24 k-points, light settings) to 3.0 min (36 atoms, 108 k-points) on 16 vCPUs, summing to 59 min.", "Our DFT code, r²SCAN single point (36 atoms, 24 k-points, light settings): 44 s on 4 vCPUs (Intel Xeon).", "Our DFT code, r²SCAN relaxation, 5 runs (36 atoms, spin-polarised): from 49 s (24 k-points, 4 steps) to 3.2 min (60 k-points, 5 steps) on 16 vCPUs (Intel Xeon), summing to 12 min.", "Our DFT code, r²SCAN single point with band energies, 3 runs (36 atoms, spin-polarised): from 30 s (24 k-points, bands at 21 k-points) to 3.5 min (108 k-points, bands at 90 k-points) on 16 vCPUs, summing to 5.0 min.", "Our DFT code, r²SCAN+SOC single point with band energies (36 atoms, 24 k-points, bands at 21 k-points): 4.7 min on 16 vCPUs (Intel Xeon).", "Together these used 22 vCPU-hours."]}}